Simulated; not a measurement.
{"material": "amorphous SiO₂/largely crystalline HfO₂ with an oxide layer of 75% Zr and 25% Pb", "family": "dipole layers between amorphous silica and largely crystalline hafnia", "design": {"dopant": "Zr", "codopant": "Pb", "share": 25}, "added_cations_1e14_per_cm2": {"Pb": 1.81, "Zr": 5.44}, "method": "Learned potentials made this structure. NEP89 quenched the two films, and PET-MAD relaxed them, and then, with every mass set to 25 u, melted the middle of the stack at 5000 K, held it at 3200 K for 4.5 ps, cooled it to 1400 K in 9 ps and then to 100 K, and relaxed it. r²SCAN at 500 eV (PAW, Γ point, dipole correction) then relaxed it for up to 12 steps, towards 0.12 eV/Å. Atoms tagged 0 stayed where the potentials put them, and those tagged 2 moved as one body. The undoped stacks' and crystalline oxides' values were calculated beforehand in the DFT code, with the same PAW files. A threshold shift is the vacuum step of a blank, which is the same stack with a layer of HfO₂, less this stack's.", "check_against_measurements": "This method missed its check: for six elements, differences between mean shifts were 0.32 V off, where 0.25 was allowed and predicting no change gives 0.44. That supports a large change's direction, and not its size. The other quantities are unchecked. No measured shift was compared for Pb. No measured shift was compared for Zr.", "limits": "There is no silicon channel, gate metal or fixed charge, and the layer was put at the interface by hand. The potentials have no explicit long-range electrostatics. PET-MAD's energies favour large dipoles more than r²SCAN's do, so it probably exaggerates differences between layers. The slab's free faces can set its gap. The melt's height is fixed by an assumed volume for each oxide, which the added thickness mostly repeats.", "note": "This is one small glass. Its step scatters from glass to glass by 0.6 to 1.2 V, depending on the layer, so only the mean of many is a prediction. A state's shares are as the DFT code divides it among the atoms, and another division would give other shares.", "zero_of_the_shifts": "The blank only adds HfO₂ to HfO₂, which should shift nothing, yet its vacuum step lies 0.26 ± 0.05 V from that of the stack with no layer, for an unknown cause. So the zero of these shifts is unsure by about that much, and those from the blank were mostly more negative than the measured ones. This layer's mean shift is negative from the blank and positive from the stack with no layer, so the calculation doesn't show which way it moves a threshold.", "threshold_shift_of_all_cells_V": {"mean": -0.246, "standard_error": 0.059, "cells": 128, "mean_from_the_stack_with_no_layer": 0.019}, "r2SCAN": {"vacuum_step_hafnia_less_silica_eV": -1.413, "slab_gap_eV": 3.453, "highest_filled_state_shares": {"Si": 0.03, "O": 0.79, "Hf": 0.01, "Zr": 0.01, "Pb": 0.16}, "lowest_empty_state_shares": {"Si": 0.02, "O": 0.35, "Hf": 0.01, "Zr": 0.07, "Pb": 0.54}, "threshold_shift_V": 0.165, "largest_force_left_eV_per_angstrom": 0.444, "dopants": {"Pb": {"effective_coordination_number": 3.7, "oxygen_bond_angstrom": 2.438, "share_of_its_oxygens_on_Si": 0.89, "share_of_its_oxygens_on_Hf": 0.44}, "Zr": {"effective_coordination_number": 5.46, "oxygen_bond_angstrom": 2.106, "share_of_its_oxygens_on_Si": 0.46, "share_of_its_oxygens_on_Hf": 0.54}}, "Si_O_Si_bridges": 39, "oxygens_on_one_Si": 18, "O_O_bonds": 0}, "structure_from_the_learned_potentials": {"cell_angstrom": [10.5, 10.5, 29.0], "elements": "Si O O O O O O Si O Si O O Si O Si Si O O O O O O O Si O Si Si Si O Si O O Si O Si O O O Si Si O O O O O O Si Si O O O O O O Si Si O O O O O Si Si O O O O Si O Si O Si Hf O O Hf O O Hf Hf Hf O O Hf O O Hf O O O O O O Hf Hf O O Hf O O O O O O O O Hf O O Hf O O Hf Hf O O Hf O O O O O O Hf O Hf O O O Hf O O O Hf Hf Hf Hf O O O O O Hf Hf O Zr O O Zr O Zr O O Pb O Zr O O O O Zr Pb O Zr O O", "tags": "1110101010101110100110010101011000111110100101100001110011010011010000012111122211122211212122121112111211122212212212112221211112122121212122221111111111111111111111", "positions_angstrom": [[8.131, 3.171, 11.395], [0.926, 0.255, 10.315], [2.978, 5.951, 14.315], [4.388, 4.452, 5.96], [3.064, 9.307, 11.445], [7.135, 4.186, 5.893], [8.897, 4.001, 12.578], [8.097, 5.47, 6.269], [6.897, 2.383, 12.194], [2.338, 1.19, 5.704], [6.188, 1.541, 9.666], [5.652, 2.505, 7.338], [5.585, 7.409, 9.538], [7.055, 6.688, 9.673], [2.552, 4.702, 13.337], [0.326, 8.301, 8.33], [8.562, 9.7, 11.495], [5.387, 7.601, 7.938], [7.51, 8.94, 6.871], [4.492, 0.918, 11.408], [5.465, 5.087, 12.583], [2.685, 3.723, 7.672], [7.8, 0.941, 7.462], [0.412, 1.748, 10.654], [9.202, 10.196, 5.316], [7.821, 9.232, 15.826], [0.176, 9.542, 5.647], [4.455, 5.06, 11.281], [9.549, 5.746, 5.568], [4.729, 2.021, 10.266], [8.947, 7.07, 11.826], [5.148, 8.707, 5.676], [6.307, 1.23, 8.109], [0.181, 9.492, 7.261], [1.617, 9.318, 10.684], [7.685, 4.128, 10.161], [9.617, 8.282, 9.437], [4.603, 6.317, 10.272], [7.348, 5.226, 9.009], [5.132, 10.328, 5.932], [8.324, 3.884, 16.236], [1.743, 5.409, 5.732], [5.978, 4.854, 8.174], [2.92, 5.146, 11.81], [0.517, 6.892, 7.539], [3.54, 1.787, 9.225], [4.608, 4.915, 16.468], [0.481, 6.482, 5.965], [0.49, 7.967, 5.18], [2.345, 2.781, 5.247], [3.814, 0.568, 5.387], [5.348, 8.86, 10.259], [1.681, 8.551, 9.245], [3.509, 3.381, 13.649], [2.765, 4.144, 6.102], [6.256, 7.944, 6.607], [9.284, 2.078, 10.859], [3.14, 4.122, 16.477], [8.501, 5.274, 7.844], [4.717, 3.568, 10.683], [6.557, 0.323, 5.269], [7.849, 10.387, 6.2], [4.64, 9.771, 11.448], [0.523, 8.612, 11.65], [1.267, 0.123, 5.075], [1.015, 2.622, 9.418], [5.297, 0.058, 7.558], [2.272, 2.344, 8.418], [1.971, 1.234, 7.288], [5.749, 4.013, 6.784], [7.004, 6.656, 5.989], [9.476, 8.378, 11.089], [9.989, 2.188, 23.49], [5.045, 4.64, 17.99], [9.827, 4.115, 19.926], [0.613, 5.788, 19.746], [0.652, 7.233, 15.349], [3.592, 3.937, 23.916], [2.149, 7.436, 22.395], [4.74, 5.685, 23.483], [1.919, 1.856, 16.303], [6.808, 1.892, 17.733], [9.776, 7.379, 20.157], [9.988, 5.687, 23.498], [5.989, 5.686, 21.898], [6.031, 0.435, 23.864], [0.197, 2.335, 19.658], [1.831, 3.93, 20.275], [8.84, 7.438, 23.925], [9.862, 5.797, 18.044], [8.843, 0.444, 23.925], [3.771, 1.367, 15.831], [8.841, 3.936, 23.92], [4.738, 9.183, 23.488], [3.067, 8.591, 18.902], [0.739, 9.181, 21.913], [4.338, 2.007, 18.551], [8.556, 4.262, 18.229], [4.596, 3.993, 20.252], [0.782, 3.939, 23.863], [5.589, 4.595, 15.229], [5.64, 9.651, 12.712], [9.427, 2.376, 18.041], [3.267, 9.184, 22.101], [2.005, 10.109, 19.714], [1.897, 7.475, 20.225], [2.175, 6.329, 16.315], [8.519, 2.188, 22.101], [0.783, 0.437, 23.863], [7.405, 7.438, 22.391], [7.564, 9.161, 18.484], [3.591, 7.435, 23.915], [9.99, 9.187, 23.5], [3.203, 3.751, 18.764], [8.518, 9.19, 22.114], [3.263, 5.686, 22.1], [0.164, 9.317, 19.991], [0.746, 2.186, 21.907], [7.2, 3.91, 19.979], [4.666, 9.838, 18.439], [0.737, 5.69, 21.911], [3.27, 2.184, 22.106], [6.032, 3.942, 23.863], [5.947, 2.321, 19.716], [3.592, 0.434, 23.919], [6.116, 9.151, 19.736], [7.938, 9.135, 14.19], [1.308, 0.041, 16.11], [1.683, 2.352, 18.224], [7.406, 0.438, 22.397], [0.963, 4.537, 13.562], [8.517, 5.689, 22.11], [6.031, 7.432, 23.859], [8.535, 7.435, 18.497], [7.402, 3.939, 22.391], [0.19, 8.963, 16.279], [4.738, 2.186, 23.496], [6.709, 0.524, 20.303], [5.992, 2.192, 21.913], [4.663, 7.463, 19.56], [0.782, 7.438, 23.873], [5.992, 9.182, 21.906], [2.154, 3.935, 22.39], [2.155, 0.434, 22.392], [9.895, 0.581, 20.132], [5.792, 5.71, 19.729], [8.533, 7.862, 16.35], [0.3, 2.568, 15.398], [10.307, 2.783, 13.482], [2.247, 8.156, 17.156], [5.28, 0.784, 16.912], [8.812, 1.426, 13.964], [7.237, 5.882, 18.246], [9.358, 6.223, 13.773], [6.388, 1.846, 15.043], [7.547, 0.078, 12.906], [8.997, 10.336, 16.22], [10.332, 8.673, 18.132], [6.315, 9.702, 16.128], [4.263, 6.514, 16.392], [8.363, 1.956, 16.14], [5.086, 6.909, 14.128], [7.137, 7.372, 20.288], [5.508, 3.162, 13.773], [2.054, 5.56, 18.246], [1.028, 2.075, 12.114]]}, "structure_after_r2SCAN": {"cell_angstrom": [10.5, 10.5, 29.0], "elements": "Si O O O O O O Si O Si O O Si O Si Si O O O O O O O Si O Si Si Si O Si O O Si O Si O O O Si Si O O O O O O Si Si O O O O O O Si Si O O O O O Si Si O O O O Si O Si O Si Hf O O Hf O O Hf Hf Hf O O Hf O O Hf O O O O O O Hf Hf O O Hf O O O O O O O O Hf O O Hf O O Hf Hf O O Hf O O O O O O Hf O Hf O O O Hf O O O Hf Hf Hf Hf O O O O O Hf Hf O Zr O O Zr O Zr O O Pb O Zr O O O O Zr Pb O Zr O O", "tags": "1110101010101110100110010101011000111110100101100001110011010011010000012111122211122211212122121112111211122212212212112221211112122121212122221111111111111111111111", "positions_angstrom": [[8.156, 3.182, 11.397], [0.936, 0.286, 10.362], [3.272, 5.963, 14.075], [4.388, 4.452, 5.96], [3.091, 9.344, 11.442], [7.135, 4.186, 5.893], [8.924, 4.046, 12.544], [8.097, 5.47, 6.269], [6.964, 2.321, 12.182], [2.338, 1.19, 5.704], [6.172, 1.465, 9.669], [5.652, 2.505, 7.338], [5.581, 7.394, 9.539], [7.051, 6.675, 9.682], [2.647, 4.683, 13.259], [0.326, 8.301, 8.33], [8.592, 9.722, 11.375], [5.387, 7.601, 7.938], [7.51, 8.94, 6.871], [4.519, 0.945, 11.462], [5.438, 4.886, 12.473], [2.685, 3.723, 7.672], [7.8, 0.941, 7.462], [0.425, 1.797, 10.595], [9.202, 10.196, 5.316], [8.35, 9.124, 15.621], [0.176, 9.542, 5.647], [4.455, 4.955, 11.174], [9.549, 5.746, 5.568], [4.714, 1.968, 10.235], [8.97, 7.079, 11.815], [5.148, 8.707, 5.676], [6.307, 1.23, 8.109], [0.181, 9.492, 7.261], [1.638, 9.345, 10.681], [7.678, 4.101, 10.145], [9.621, 8.25, 9.416], [4.601, 6.298, 10.273], [7.35, 5.215, 9.01], [5.132, 10.328, 5.932], [8.871, 3.77, 15.94], [1.743, 5.409, 5.732], [5.978, 4.854, 8.174], [2.913, 4.953, 11.679], [0.517, 6.892, 7.539], [3.478, 1.7, 9.259], [5.094, 4.898, 16.177], [0.481, 6.482, 5.965], [0.49, 7.967, 5.18], [2.345, 2.781, 5.247], [3.814, 0.568, 5.387], [5.359, 8.833, 10.294], [1.684, 8.587, 9.236], [3.378, 3.275, 13.731], [2.765, 4.144, 6.102], [6.256, 7.944, 6.607], [9.312, 2.101, 10.845], [3.629, 4.114, 16.236], [8.501, 5.274, 7.844], [4.738, 3.532, 10.476], [6.557, 0.323, 5.269], [7.849, 10.387, 6.2], [4.684, 9.781, 11.48], [0.543, 8.615, 11.631], [1.267, 0.123, 5.075], [0.956, 2.632, 9.313], [5.297, 0.058, 7.558], [2.272, 2.344, 8.418], [1.971, 1.234, 7.288], [5.749, 4.013, 6.784], [7.004, 6.656, 5.989], [9.492, 8.377, 11.061], [10.588, 2.107, 23.175], [5.559, 4.688, 17.693], [10.439, 4.038, 19.598], [1.2, 5.73, 19.441], [1.161, 7.401, 15.118], [4.19, 3.856, 23.601], [2.747, 7.354, 22.08], [5.338, 5.604, 23.168], [2.514, 2.096, 15.757], [7.363, 1.788, 17.469], [10.395, 7.309, 19.826], [10.586, 5.606, 23.183], [6.588, 5.605, 21.583], [6.63, 0.354, 23.549], [0.826, 2.262, 19.298], [2.427, 3.827, 19.955], [9.438, 7.357, 23.61], [10.476, 5.721, 17.702], [9.441, 0.363, 23.61], [4.484, 1.598, 15.279], [9.439, 3.855, 23.605], [5.336, 9.102, 23.173], [3.699, 8.562, 18.647], [1.337, 9.1, 21.598], [4.904, 1.976, 18.176], [9.158, 4.188, 17.924], [5.192, 3.9, 19.934], [1.381, 3.858, 23.548], [6.014, 4.329, 14.993], [5.729, 9.688, 12.714], [9.978, 2.272, 17.772], [3.865, 9.103, 21.786], [2.609, 10.075, 19.447], [2.503, 7.427, 19.926], [2.647, 6.396, 16.058], [9.117, 2.108, 21.786], [1.381, 0.356, 23.548], [8.003, 7.356, 22.076], [8.267, 9.13, 18.252], [4.189, 7.354, 23.6], [10.588, 9.106, 23.185], [3.766, 3.705, 18.445], [9.116, 9.108, 21.799], [3.862, 5.605, 21.784], [0.76, 9.257, 19.672], [1.344, 2.105, 21.592], [7.788, 3.804, 19.661], [5.266, 9.822, 18.208], [1.336, 5.609, 21.596], [3.868, 2.103, 21.791], [6.63, 3.861, 23.548], [6.51, 2.249, 19.42], [4.19, 0.352, 23.604], [6.752, 9.098, 19.422], [8.291, 9.062, 13.986], [2.156, 0.178, 15.741], [2.24, 2.381, 17.757], [8.004, 0.358, 22.082], [1.07, 4.68, 13.61], [9.115, 5.608, 21.795], [6.629, 7.351, 23.544], [9.136, 7.353, 18.176], [8.001, 3.858, 22.076], [0.95, 9.166, 16.0], [5.336, 2.105, 23.18], [7.309, 0.458, 20.006], [6.59, 2.111, 21.598], [5.28, 7.403, 19.253], [1.38, 7.357, 23.558], [6.59, 9.101, 21.591], [2.752, 3.854, 22.075], [2.753, 0.354, 22.077], [10.518, 0.525, 19.814], [6.39, 5.644, 19.428], [8.906, 7.69, 16.099], [0.644, 2.424, 15.177], [10.454, 2.928, 13.345], [2.898, 8.217, 16.865], [5.838, 0.778, 16.596], [9.182, 1.365, 13.754], [7.843, 5.78, 17.965], [9.567, 6.364, 13.797], [6.915, 1.577, 14.844], [7.721, 0.101, 12.88], [9.614, 10.193, 15.903], [10.94, 8.662, 17.786], [6.885, 9.651, 16.026], [4.782, 6.479, 15.991], [8.938, 1.829, 15.923], [5.464, 6.827, 13.703], [7.743, 7.29, 19.974], [5.529, 2.786, 13.802], [2.646, 5.579, 17.977], [1.157, 2.295, 11.951]]}, "run_times": ["melt and quench of 2 cells with the learned potential PET-MAD, 64 runs (166 atoms): 2,293 to 5,320 s each on 4 vCPUs (AMD EPYC, Intel Xeon).", "r²SCAN relaxation, 128 runs (166 atoms): 128 to 1,080 s each on 16 vCPUs (AMD EPYC, Intel Xeon).", "HSE06 single point, 4 runs (166 atoms): 468 to 737 s each on 16 vCPUs (AMD EPYC, Intel Xeon)."]}